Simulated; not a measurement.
{"material": "amorphous SiO₂/largely crystalline HfO₂ with an oxide layer of Po, at 3.6×10¹⁴ cations/cm²", "family": "thinner and thicker dipole layers between amorphous silica and largely crystalline hafnia", "design": {"dopant": "Po", "codopant": null, "share": 50, "cations": 4}, "added_cations_1e14_per_cm2": {"Po": 3.63}, "method": "Learned potentials made this structure. NEP89 quenched the two films, and PET-MAD relaxed them, and then, with every mass set to 25 u, melted the middle of the stack at 5000 K, held it at 3200 K for 4.5 ps, cooled it to 1400 K in 9 ps and then to 100 K, and relaxed it. r²SCAN at 500 eV (PAW, Γ point, dipole correction) then relaxed it for up to 12 steps, towards 0.12 eV/Å. Atoms tagged 0 stayed where the potentials put them, and those tagged 2 moved as one body. The undoped stacks' and crystalline oxides' values were calculated beforehand in the DFT code, with the same PAW files. A threshold shift is the vacuum step of a blank, which is the same stack with a layer of HfO₂, less this stack's. The blank's layer has as many cations as this one. What HSE06 adds to the blank is taken from a blank with eight. No cell was tested for whether bonds still join the silica to the hafnia.", "check_against_measurements": "At this dose the method failed its check. With La, Al and Y, mean shifts from the blank were 0.165 V off, where predicting no shift gives 0.166, though the three came out in the measured order. From the stack with no layer, which wasn't the check's zero, they were 0.05 V off. The measured values were interpolated or scaled from other doses, and the other elements and quantities are unchecked at this one. No measured shift was compared for Po.", "limits": "There is no silicon channel, gate metal or fixed charge, and the layer was put at the interface by hand. The potentials have no explicit long-range electrostatics. PET-MAD's energies favour large dipoles more than r²SCAN's do, so it probably exaggerates differences between layers. The slab's free faces can set its gap. The melt's height is fixed by an assumed volume for each oxide, which the added thickness mostly repeats.", "note": "This is one small glass. Its step scatters from glass to glass by 0.6 to 1.2 V, depending on the layer, so only the mean of many is a prediction. A state's shares are as the DFT code divides it among the atoms, and another division would give other shares.", "zero_of_the_shifts": "The blank only adds HfO₂ to HfO₂, which should shift nothing, yet its vacuum step lies 0.21 ± 0.05 V from that of the stack with no layer, for an unknown cause. So the zero of these shifts is unsure by about that much, and those from the blank were mostly more negative than the measured ones.", "threshold_shift_of_all_cells_V": {"mean": -0.795, "standard_error": 0.072, "cells": 125, "mean_from_the_stack_with_no_layer": -0.567}, "r2SCAN": {"vacuum_step_hafnia_less_silica_eV": -1.557, "slab_gap_eV": 3.392, "highest_filled_state_shares": {"Si": 0.0, "O": 0.95, "Hf": 0.05, "Po": 0.0}, "lowest_empty_state_shares": {"Si": 0.0, "O": 0.45, "Hf": 0.12, "Po": 0.43}, "threshold_shift_V": 0.376, "largest_force_left_eV_per_angstrom": 0.099, "dopants": {"Po": {"effective_coordination_number": 4.33, "oxygen_bond_angstrom": 2.139, "share_of_its_oxygens_on_Si": 0.19, "share_of_its_oxygens_on_Hf": 0.81}}, "Si_O_Si_bridges": 45, "oxygens_on_one_Si": 6, "O_O_bonds": 0}, "structure_from_the_learned_potentials": {"cell_angstrom": [10.5, 10.5, 28.0], "elements": "Si O O O O O O O O O Si Si O Si O O O O O Si O O Si Si Si O O Si O O O O O Si Si Si Si O O O Si O Si O O Si O Si O O O O O O O Si Si O O Si O Si Si O O Si O O O O O Si Hf Hf O Hf Hf O O O Hf O Hf O O O O O O O O O O O Hf Hf O O O O O O O O O O O Hf O O O Hf O Hf Hf O Hf O O Hf O Hf Hf O O Hf O O Hf O O Hf Hf O Hf O O O Hf O Hf O O Hf Po Po O O O Po Po O O O O O", "tags": "010010000000111110100001100110100011110101010110101010110010011000011110111212122212222222211122112221121221121212111212122211122111212111121221111111111111", "positions_angstrom": [[1.001, 0.464, 6.317], [0.831, 9.263, 10.132], [0.733, 9.462, 5.69], [10.414, 1.648, 5.976], [2.796, 9.09, 11.981], [9.079, 9.995, 8.654], [3.467, 5.588, 7.529], [7.79, 6.24, 5.329], [2.524, 7.428, 5.704], [0.857, 7.606, 7.642], [3.625, 1.691, 6.781], [9.263, 5.832, 5.912], [5.364, 3.711, 14.179], [4.276, 9.707, 11.826], [4.409, 3.955, 11.77], [6.965, 4.328, 12.206], [7.359, 6.792, 11.586], [1.061, 4.887, 7.879], [0.428, 10.015, 12.687], [0.24, 6.236, 8.272], [2.949, 3.075, 7.268], [9.174, 3.035, 8.009], [0.988, 7.881, 6.04], [7.931, 5.319, 11.362], [1.016, 3.368, 12.335], [4.939, 6.402, 5.381], [7.831, 2.153, 5.951], [9.166, 1.738, 11.151], [1.34, 4.892, 11.822], [4.55, 7.909, 7.461], [4.585, 2.009, 10.12], [6.599, 3.22, 8.009], [0.977, 0.293, 7.923], [2.572, 4.368, 8.142], [5.468, 4.572, 12.784], [0.075, 10.367, 9.212], [0.304, 6.071, 11.459], [7.391, 9.085, 10.509], [10.41, 6.859, 5.319], [5.38, 8.517, 12.136], [3.802, 6.824, 6.496], [7.964, 2.298, 10.198], [9.294, 2.764, 6.385], [7.97, 4.804, 9.808], [5.089, 1.95, 6.113], [6.388, 7.912, 11.026], [2.91, 4.032, 9.66], [7.906, 3.385, 8.986], [10.036, 2.95, 11.788], [3.947, 0.714, 8.014], [2.623, 7.881, 15.238], [9.305, 6.053, 7.536], [10.303, 1.098, 10.196], [6.349, 5.993, 7.491], [0.791, 3.35, 13.94], [3.531, 3.054, 10.794], [7.565, 9.588, 8.985], [6.233, 4.165, 5.554], [0.771, 7.469, 12.072], [6.339, 5.727, 5.884], [6.504, 0.295, 8.759], [4.956, 0.652, 9.268], [1.194, 9.005, 11.72], [2.498, 0.951, 5.869], [7.126, 8.416, 7.966], [6.422, 2.822, 6.422], [9.533, 4.225, 5.66], [9.392, 5.488, 12.06], [5.604, 7.234, 9.772], [2.265, 2.499, 11.688], [4.501, 9.955, 10.234], [5.906, 7.376, 8.196], [3.856, 0.24, 17.114], [0.101, 0.176, 17.217], [5.125, 6.098, 13.046], [8.874, 6.972, 22.252], [7.155, 10.354, 17.15], [1.87, 8.226, 20.668], [0.138, 5.873, 15.114], [1.873, 0.251, 20.862], [3.622, 9.638, 21.151], [5.372, 8.226, 20.67], [9.084, 2.966, 18.476], [0.126, 5.822, 22.675], [3.622, 3.015, 22.623], [8.873, 5.499, 20.866], [0.123, 8.262, 22.624], [5.371, 2.975, 20.666], [7.118, 3.014, 22.622], [7.122, 8.264, 22.627], [3.624, 0.575, 22.676], [3.857, 9.556, 18.889], [3.679, 4.197, 19.12], [3.368, 5.574, 15.05], [3.623, 4.387, 21.151], [0.123, 9.637, 21.154], [5.763, 1.094, 18.016], [5.254, 3.921, 16.79], [0.123, 3.014, 22.62], [7.122, 0.575, 22.681], [1.873, 2.977, 20.666], [3.093, 6.984, 17.844], [5.277, 9.216, 16.715], [3.623, 5.824, 22.678], [7.096, 3.936, 18.728], [8.872, 8.226, 20.67], [5.374, 0.25, 20.862], [9.475, 3.99, 14.765], [8.92, 3.918, 16.732], [5.372, 5.501, 20.863], [8.049, 6.615, 17.516], [7.122, 9.637, 21.156], [10.189, 0.683, 15.358], [1.874, 6.971, 22.25], [5.208, 2.918, 18.577], [0.443, 1.966, 18.097], [9.212, 7.156, 15.638], [8.872, 0.25, 20.867], [4.768, 1.335, 15.458], [5.373, 1.722, 22.25], [0.104, 7.331, 17.247], [8.872, 1.722, 22.251], [5.372, 6.972, 22.252], [7.121, 5.825, 22.676], [5.655, 6.546, 16.243], [7.056, 5.109, 16.699], [1.994, 10.359, 16.795], [0.123, 0.574, 22.677], [1.874, 1.724, 22.249], [8.083, 2.747, 14.387], [10.422, 9.563, 18.994], [1.761, 6.48, 16.384], [7.121, 4.388, 21.151], [8.534, 1.179, 17.773], [0.124, 4.387, 21.15], [7.314, 0.055, 15.022], [9.076, 8.388, 14.166], [0.086, 4.282, 19.065], [9.085, 8.127, 18.572], [1.875, 5.502, 20.86], [9.356, 10.3, 13.858], [3.619, 8.265, 22.621], [8.872, 2.976, 20.668], [1.863, 3.378, 18.541], [3.637, 3.578, 15.481], [4.531, 7.324, 14.646], [7.295, 9.217, 18.88], [1.998, 4.438, 16.858], [0.112, 6.303, 9.863], [6.228, 1.448, 13.936], [4.85, 7.818, 18.322], [4.601, 0.412, 12.812], [8.486, 0.817, 12.293], [8.882, 9.166, 16.809], [3.362, 2.086, 17.819], [8.021, 5.568, 14.99]]}, "structure_after_r2SCAN": {"cell_angstrom": [10.5, 10.5, 28.0], "elements": "Si O O O O O O O O O Si Si O Si O O O O O Si O O Si Si Si O O Si O O O O O Si Si Si Si O O O Si O Si O O Si O Si O O O O O O O Si Si O O Si O Si Si O O Si O O O O O Si Hf Hf O Hf Hf O O O Hf O Hf O O O O O O O O O O O Hf Hf O O O O O O O O O O O Hf O O O Hf O Hf Hf O Hf O O Hf O Hf Hf O O Hf O O Hf O O Hf Hf O Hf O O O Hf O Hf O O Hf Po Po O O O Po Po O O O O O", "tags": "010010000000111110100001100110100011110101010110101010110010011000011110111212122212222222211122112221121221121212111212122211122111212111121221111111111111", "positions_angstrom": [[1.001, 0.464, 6.317], [0.876, 9.25, 10.102], [0.733, 9.462, 5.69], [10.414, 1.648, 5.976], [2.864, 9.138, 11.981], [9.079, 9.995, 8.654], [3.467, 5.588, 7.529], [7.79, 6.24, 5.329], [2.524, 7.428, 5.704], [0.857, 7.606, 7.642], [3.625, 1.691, 6.781], [9.263, 5.832, 5.912], [5.346, 3.462, 13.948], [4.366, 9.694, 11.832], [4.577, 4.132, 11.542], [7.122, 4.266, 12.219], [7.421, 6.767, 11.567], [1.061, 4.887, 7.879], [0.512, 10.035, 12.63], [0.24, 6.236, 8.272], [2.949, 3.075, 7.268], [9.174, 3.035, 8.009], [0.988, 7.881, 6.04], [8.021, 5.302, 11.351], [1.146, 3.373, 12.336], [4.939, 6.402, 5.381], [7.831, 2.153, 5.951], [9.24, 1.755, 11.162], [1.427, 4.91, 11.841], [4.55, 7.909, 7.461], [4.645, 2.013, 10.109], [6.599, 3.22, 8.009], [0.977, 0.293, 7.923], [2.572, 4.368, 8.142], [5.592, 4.504, 12.71], [0.085, 10.35, 9.203], [0.385, 6.076, 11.451], [7.398, 9.076, 10.51], [10.41, 6.859, 5.319], [5.408, 8.442, 12.142], [3.802, 6.824, 6.496], [8.02, 2.315, 10.226], [9.294, 2.764, 6.385], [8.006, 4.809, 9.794], [5.089, 1.95, 6.113], [6.425, 7.874, 11.016], [2.884, 4.012, 9.653], [7.906, 3.385, 8.986], [10.169, 2.941, 11.781], [3.947, 0.714, 8.014], [2.955, 7.779, 15.168], [9.305, 6.053, 7.536], [10.337, 1.079, 10.197], [6.349, 5.993, 7.491], [0.932, 3.318, 13.938], [3.633, 3.106, 10.757], [7.565, 9.588, 8.985], [6.233, 4.165, 5.554], [0.866, 7.476, 12.049], [6.339, 5.727, 5.884], [6.504, 0.295, 8.759], [4.965, 0.647, 9.26], [1.277, 9.01, 11.681], [2.498, 0.951, 5.869], [7.126, 8.416, 7.966], [6.422, 2.822, 6.422], [9.533, 4.225, 5.66], [9.478, 5.485, 12.055], [5.624, 7.209, 9.774], [2.445, 2.549, 11.747], [4.554, 9.945, 10.238], [5.906, 7.376, 8.196], [4.18, 0.177, 17.12], [0.427, 0.122, 17.198], [5.365, 6.009, 13.146], [9.238, 6.923, 22.253], [7.49, 10.308, 17.169], [2.234, 8.177, 20.669], [0.42, 5.825, 15.122], [2.238, 0.203, 20.864], [3.987, 9.589, 21.153], [5.737, 8.177, 20.671], [9.45, 2.905, 18.485], [0.49, 5.773, 22.677], [3.987, 2.966, 22.624], [9.237, 5.451, 20.867], [0.487, 8.213, 22.626], [5.735, 2.927, 20.668], [7.483, 2.965, 22.623], [7.486, 8.216, 22.628], [3.988, 0.526, 22.677], [4.178, 9.526, 18.91], [4.041, 4.14, 19.105], [3.746, 5.456, 15.158], [3.987, 4.338, 21.153], [0.487, 9.588, 21.155], [6.079, 1.036, 18.028], [5.653, 3.779, 16.714], [0.488, 2.965, 22.622], [7.486, 0.526, 22.682], [2.238, 2.928, 20.668], [3.413, 6.973, 17.814], [5.6, 9.142, 16.739], [3.988, 5.776, 22.68], [7.43, 3.902, 18.739], [9.236, 8.178, 20.671], [5.739, 0.202, 20.863], [9.656, 3.962, 14.77], [9.248, 3.863, 16.751], [5.736, 5.452, 20.864], [8.42, 6.571, 17.572], [7.487, 9.588, 21.157], [10.446, 0.632, 15.353], [2.239, 6.923, 22.251], [5.564, 2.869, 18.573], [0.78, 1.912, 18.093], [9.525, 7.132, 15.657], [9.236, 0.201, 20.868], [5.03, 1.254, 15.467], [5.738, 1.673, 22.251], [0.459, 7.337, 17.224], [9.237, 1.674, 22.253], [5.736, 6.923, 22.253], [7.485, 5.776, 22.677], [5.945, 6.474, 16.424], [7.387, 5.077, 16.794], [2.318, 10.32, 16.775], [0.488, 0.526, 22.678], [2.238, 1.675, 22.251], [8.19, 2.75, 14.47], [10.773, 9.534, 18.989], [2.08, 6.415, 16.368], [7.486, 4.339, 21.152], [8.863, 1.134, 17.776], [0.488, 4.339, 21.152], [7.56, 0.015, 15.038], [9.306, 8.362, 14.193], [0.438, 4.232, 19.07], [9.445, 8.092, 18.589], [2.24, 5.453, 20.861], [9.523, 10.284, 13.887], [3.983, 8.216, 22.623], [9.236, 2.927, 20.669], [2.2, 3.326, 18.554], [3.93, 3.449, 15.566], [4.877, 7.213, 14.736], [7.64, 9.171, 18.891], [2.28, 4.383, 16.877], [0.144, 6.301, 9.866], [6.462, 1.394, 13.922], [5.151, 7.781, 18.344], [4.818, 0.384, 12.79], [8.584, 0.855, 12.349], [9.202, 9.114, 16.818], [3.706, 2.075, 17.744], [8.278, 5.56, 15.055]]}, "run_times": ["melt and quench of 2 cells with the learned potential PET-MAD, 64 runs (156 atoms): 1,996 to 5,693 s each on 4 vCPUs (AMD EPYC, Intel Xeon).", "r²SCAN relaxation, 128 runs (156 atoms): 351 to 2,498 s each on 16 vCPUs (AMD EPYC, Intel Xeon).", "HSE06 single point, 4 runs (156 atoms): 860 to 1,402 s each on 16 vCPUs (AMD EPYC, Intel Xeon)."]}